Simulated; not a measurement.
{"formula": "MnAuGa", "space_group": "Immm", "property": "plasma frequency and Fermi velocity", "method": {"name": "r²SCAN", "program": "The DFT code and BoltzTraP2 26.3.1", "known_error": "In our tests on 28 metals, its plasma frequencies missed the measured ones by 13% in the median and were mostly too high, most of all in the magnets Fe and FeSn, at 1.7 and 2.6 times the measured."}, "notes": ["BoltzTraP2 interpolated the bands from 2101 irreducible k-points. The sums over the Fermi surface are at 300 K, without spin–orbit coupling, averaged over magnetic domains. The plasma frequency is Drude's, unscreened. All electrons are taken to have one mean free path λ, which isn't calculated. Correlations that make electrons heavier are left out.", "These are the figures of the magnetic order that is given, and can change much with that order.", "The remaining notes are on the crystal's structure and ground state.", "r²SCAN can give a metal moments that are too large, or that the real one lacks, and can choose the wrong order.", "r²SCAN's large moments on Mn made several metals' volumes over 5% too large in our tests."], "caution": "The crystal's structure or ground state is in some doubt; see the notes after the results.", "structure": {"cell": {"a": 4.407, "b": 5.726, "c": 7.738}, "sites": [["Mn", "4g", 0, 0.251, 0], ["Au", "4i", 0, 0, 0.3235], ["Ga", "4j", 0.5, 0, 0.1635]], "relaxed_in": "r²SCAN", "starting_structure": "a calculated one from the Alexandria database"}, "values": {"plasma_frequency_eV": 4.12, "rms_fermi_velocity_1e5_m_per_s": 6.56, "resistivity_times_mean_free_path_1e-16_ohm_m2": 20.6, "lowest_plasma_frequency_eV": 3.3, "highest_plasma_frequency_eV": 5.23, "resistivity_times_mean_free_path_along_best_axis_1e-16_ohm_m2": 13.9, "resistivity_times_mean_free_path_along_worst_axis_1e-16_ohm_m2": 28.8}, "ground_state": {"method": "r²SCAN", "program": "dft", "energy_above_hull_meV_per_atom": 40, "magnetic_order": "antiferromagnetic"}, "notes_on_the_results": {"notes": ["The plasma frequency is 5.23 eV along b, 3.56 along c and 3.30 along a, with a root mean square of 4.12. On their own k-mesh, these sums have 0.25 states per eV and atom at the Fermi level.", "The resistivity times λ is 13.9 × 10⁻¹⁶ Ω m² along b, 25.9 along c and 28.8 along a, with a harmonic mean of 20.6.", "The remaining notes are on the crystal's structure and ground state.", "In its magnetic order, a distortion strains the crystal by up to 0.4%, which is averaged out in the structure that is given."]}, "run_times": {"this_property": ["r²SCAN single point with band energies, 11 runs (12 atoms, 504 k-points, spin-polarised): from 39 s (bands at 112 k-points) to 2.2 min (bands at 525 k-points) on 16 vCPUs, summing to 14 min.", "BoltzTraP2, band interpolation and Boltzmann transport, 4 runs (12 atoms): from 6 s (12 bands, 112 irreducible k-points) to 34 s (14 bands, 2,101 irreducible k-points) on 4 vCPUs (AMD EPYC), summing to 64 s.", "Together these used 3.8 vCPU-hours."]}}